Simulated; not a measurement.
{"formula": "CaCuSF", "space_group": "P4/nmm", "property": "point defect", "of": {"defect": "O on F's site"}, "method": {"name": "HSE06 supercell at one k-point, with the atoms held where r²SCAN left them after a search in PBEsol, and corrected for its size", "program": "VASP 6.6.1, with our DFT code for the band gap and the permittivities, and pydefect 0.10.1 for the correction"}, "notes": ["Charges from +1 to −1 were calculated, in a supercell of 64 atoms whose images lie 10.7 Å apart. There, at one mean-value k-point, away from Γ, VASP relaxed eight defect structures with PBEsol, and then, with r²SCAN, the best at each charge that the defect held. A relaxation stops, often at its first step in the second functional, once it is predicted to gain under 4 meV more in the first or 8 meV in the second, and that gain is counted. One that runs out of steps may have up to 50 meV left. The size correction (after Kumagai and Oba) uses a static permittivity of 12.2 to 14.8 by axis.", "Only the nearest neighbours are listed, so longer bonds may be left out.", "The remaining notes are on the crystal's structure and ground state.", "r²SCAN puts Cu's and Ag's filled d levels too high, so such a compound's gap is typically 0.6 to 1.1 eV too narrow, and can close."], "caution": "Some of these results are doubtful; see the notes after them.", "values": {"host_band_gap_eV": 2.9, "stable_charges": [0, -1], "transition_levels": [{"charges": "0/-1", "above_valence_band_eV": 0.11, "below_conduction_band_eV": 2.79, "kind": "shallow acceptor"}]}, "structure": {"origin_choice": 2, "cell": {"a": 3.784, "c": 8.382}, "sites": [["Ca", "2c", 0.25, 0.25, 0.3402], ["Cu", "2a", 0.75, 0.25, 0], ["S", "2c", 0.25, 0.25, 0.8247], ["F", "2b", 0.75, 0.25, 0.5]], "relaxed_in": "r²SCAN", "starting_structure": "a calculated one, made by putting other elements into a structure from the Materials Project or the Crystallography Open Database and relaxing it with the learned potential PET-OMat"}, "ground_state": {"method": "r²SCAN", "program": "our DFT code", "energy_above_hull_meV_per_atom": 3, "magnetic_order": "none"}, "notes_on_the_results": {"notes": ["VASP then ran HSE06 on two of the defect's structures and on the perfect cell, with the atoms held. Those are the states that were stable in r²SCAN or might become so, and the hybrid hasn't tested any other charge. The valence-band top is the perfect cell's highest level, moved by r²SCAN's step from its k-point to the true top, and the gap of 2.9 eV is HSE06's by our DFT code.", "As the Fermi level rises through the gap, the defect's charge goes from 0 to −1. (0/−1) is shallow: no deeper state of its hole was found, and a hydrogen-like model with a calculated band mass of 1.6 free-electron masses binds it by roughly 0.11 eV. No positive state was found to be stable in the gap.", "Counting from the valence-band top, the study from r²SCAN's energies, in the same gap, has (0/−1) shallow, about 0.11 eV from the valence-band top by a hydrogen-like model.", "At a charge of −1, it has 4 Ca at 2.20 Å and 4 F at 2.75 Å, where F had 4 Ca at 2.32 Å and 4 F at 2.68 Å.", "In HSE06 some of the charge is in a band at a charge of 0, so that state is left out.", "These further numbers aren't settled. A state at a charge of 0 isn't counted, since some of the charge is in a band. If it is counted, then by HSE06's own states, at 0 and −1, (0/−1) lies 0.28 eV above the valence-band top. The energy of so spread a hole depends on the cell. At its one k-point, the perfect crystal's highest filled level lies 0.09 eV below the valence-band top, and the hole gains up to 0.14 eV by exchange with itself.", "A shallow level's depth isn't the hybrid's own, since the model takes its mass and permittivity from the study in r²SCAN. HSE06 often makes so wide a gap too narrow, by a few tenths of an eV or, in the widest, by over 2 eV, so levels may lie further from one edge or both than is given, and one just inside the true gap may be missed."], "on_the_method": {"known_error": "Only two deep acceptors' levels were checked, which were 0.06 and 0.13 eV deeper than measured."}}, "run_times": {"this_property": ["Our DFT code, r²SCAN single point (8 atoms, 72 k-points): 7 s on 4 vCPUs (AMD EPYC).", "Our DFT code, HSE06 single point (8 atoms, 72 k-points): 14 s on 16 vCPUs (AMD EPYC).", "Our DFT code, r²SCAN single point with band energies (8 atoms, 144 k-points, bands at 4 k-points): 9 s on 4 vCPUs (AMD EPYC).", "Our DFT code, r²SCAN DFPT Γ-point phonons, permittivity and Born charges with their ground state (8 atoms, 128 k-points, further k-points of its own for the field's response): 27 s on 16 vCPUs (AMD EPYC).", "pydefect, finite-size charge corrections, 8 runs: 2 to 5 s each on 4 vCPUs, summing to 20 s.", "Its runs, timed or not, include those on the perfect crystal, and the semilocal search for the defect's structures."]}}